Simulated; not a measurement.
{"formula": "YMg6Zr", "space_group": "P4/mmm", "property": "magnetic moments under pressure", "method": {"name": "r²SCAN, from cells of slightly less and more volume with the shape and atoms relaxed, at 0 K", "program": "dft", "known_error": "In our tests of r²SCAN on three strongly magnetic metals, the net moment's fall with pressure was within 12% of the measured one in two of them, but three times too small in YFe₂, and in 29 crystals whose d ln m/d ln V was 1 or more, another meta-GGA found no magnetic order in half, and typically differed by a factor of two in the rest."}, "notes": ["The remaining notes are on the crystal's structure and ground state.", "r²SCAN can give a metal moments that are too large, or that the real one lacks, and can choose the wrong order."], "caution": "The crystal's structure or ground state is in some doubt; see the notes after the results.", "values": {"log_moment_slope_with_log_volume": 0.33, "hydrostatic_bulk_modulus_GPa": 48.0}, "structure": {"cell": {"a": 4.598, "c": 8.966}, "sites": [["Y", "1a", 0, 0, 0], ["Mg", "1c", 0.5, 0.5, 0], ["Mg", "1d", 0.5, 0.5, 0.5], ["Mg", "4i", 0, 0.5, 0.2594], ["Zr", "1b", 0, 0, 0.5]], "relaxed_in": "r²SCAN", "starting_structure": "a calculated one from the Alexandria database"}, "ground_state": {"method": "r²SCAN", "program": "dft", "energy_above_hull_meV_per_atom": 21, "magnetic_order": "antiferromagnetic"}, "notes_on_the_results": {"notes": ["With 2% less and more volume (steps of 0.02 in ln V), and the shape and atoms relaxed, in the same magnetic order, the pressure changes by +1.00 and −0.92 GPa, which is a bulk modulus of 48.0 GPa. Each 1% of volume changes a by 0.34% and c by 0.33%.", "The integral of the spin density's size, which is 0.53 μB per atom, changes by −0.66% when squeezed and by +0.68% when stretched, so d ln m/d ln V is 0.33.", "The remaining notes are on the crystal's structure and ground state.", "Learned potentials relaxed some other structures of this formula and put them higher, and DFT didn't calculate them, so one may still be lower."]}, "run_times": {"this_property": ["r²SCAN relaxation in a fixed cell, 7 runs (16 atoms, 256 k-points, spin-polarised): from 12 s (1 step) to 58 s (3 steps) on 16 vCPUs, summing to 2.7 min."]}}